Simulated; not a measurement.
{"formula": "ZnInF5·7H2O", "space_group": "P-1", "property": "relaxed structure and formation energy", "method": {"name": "r²SCAN+rVV10", "program": "dft", "known_error": "On molecular and organic crystals with hydrogen in our tests, none with a Hubbard U, it put 14 formation energies 0.1 eV per atom below their measured enthalpies, and made volumes 5% too small, on average. Its competing phases and elements may have used any of our builds. Put on one zero, their energies agreed within 0.13 meV per atom in nine of ten, but about one magnetic run in fifty ended in another state."}, "notes": ["The hull is built from a list of measured and predicted phases of these elements, in the same method. Most of those were relaxed by a learned potential and then loosely by DFT, which in a few left the potential's cell as it was.", "The formation energy leaves out zero-point energy, which matters with so much hydrogen.", "The cohesive energy is relative to free atoms, and not to free molecules.", "A label such as Zn1 counts that element's sites, in the structure's order.", "Our list of phases has no other structure of this formula, so none was compared.", "In a crystal of molecules, the gap in r²SCAN+rVV10 was typically 35 to 45% narrower than by G₀W₀ in our tests."], "values": {"formation_energy_eV_per_atom": -1.503, "energy_above_hull_meV_per_atom": 0, "cohesive_energy_eV_per_atom": 3.7, "band_gap_eV": 4.81, "gap_is_direct": true, "least_direct_gap_eV": 4.81, "density_g_per_cm3": 2.68, "volume_Å3_per_atom": 8.87, "magnetic_order": "none", "dimensions_of_bonding": 0, "is_polar": false, "nearest_neighbours_Å": {"O–H": 0.97, "H–F": 1.6, "Zn–O": 2.03, "In–F": 2.06}, "neighbours": {"Zn1 and Zn2": "6 O at 2.03 to 2.15 Å [ZnO₆ octahedron, angles 86 to 94°]", "In1": "4 F (2 at 2.06 and 2 at 2.09 Å) and 2 O at 2.15 Å [InF₄O₂ octahedron, angles 86 to 94°]", "In2": "6 F (2 at 2.06, 2 at 2.08 and 2 at 2.11 Å) [InF₆ octahedron]", "O1, O2, O3, O4, O5 and O6": "2 H at 0.97 to 0.99 Å (105 to 108° apart) and 1 Zn at 2.03 to 2.15 Å", "O7": "2 H at 0.99 and 1.00 Å (106° apart) and 1 In at 2.15 Å", "H1, H2, H4, H5, H6, H7, H10, H11, H12, H13 and H14": "1 O at 0.97 to 0.99 Å, facing 1 F at 1.60 to 1.73 Å (O–H···F 162 to 178°)", "H3 and H8": "1 O at 0.99 to 1.00 Å, facing 1 O at 1.65 to 1.68 Å (O–H···O 170 to 173°)", "H9": "1 O at 0.97 Å, facing 1 F at 1.75 Å (O–H···F 172°)", "F1 and F2": "1 H at 1.60 to 1.61 Å (bonded to another atom) and 1 In at 2.06 to 2.08 Å", "F3": "3 H (1 at 1.68, 1 at 1.71 and 1 at 1.73 Å) (bonded to other atoms) and 1 In at 2.09 Å", "F4 and F5": "2 H at 1.61 to 1.69 Å (bonded to other atoms) and 1 In at 2.06 to 2.11 Å"}, "lowest_mixture_of_other_formulas": [{"formula": "ZnF2·4H2O", "space_group": "Pca2_1", "share_of_atoms": 0.536, "formation_energy_eV_per_atom": -1.391, "structure_is_from": "the Materials Project"}, {"formula": "InF3·3H2O", "space_group": "Pc", "share_of_atoms": 0.464, "formation_energy_eV_per_atom": -1.625, "structure_is_from": "our own calculations"}], "energy_above_that_mixture_meV_per_atom": -3}, "structure": {"cell": {"a": 6.581, "b": 8.89, "c": 8.896, "alpha": 102.99, "beta": 97.83, "gamma": 96.51}, "sites": [["Zn", "1a", 0, 0, 0], ["Zn", "1g", 0, 0.5, 0.5], ["In", "1e", 0.5, 0.5, 0], ["In", "1f", 0.5, 0, 0.5], ["O", "2i", 0.0498, 0.5098, 0.2762], ["O", "2i", 0.0445, 0.819, 0.1205], ["O", "2i", 0.0558, 0.2643, 0.464], ["O", "2i", 0.1305, 0.879, 0.8251], ["O", "2i", 0.2992, 0.1114, 0.0967], ["O", "2i", 0.3109, 0.569, 0.5688], ["O", "2i", 0.3217, 0.2997, 0.8318], ["H", "2i", 0.024, 0.8004, 0.4813], ["H", "2i", 0.0589, 0.5369, 0.8146], ["H", "2i", 0.0475, 0.8244, 0.7221], ["H", "2i", 0.1105, 0.8567, 0.2318], ["H", "2i", 0.1256, 0.7407, 0.07], ["H", "2i", 0.1796, 0.4799, 0.2459], ["H", "2i", 0.2031, 0.2522, 0.4885], ["H", "2i", 0.1838, 0.2625, 0.8556], ["H", "2i", 0.2537, 0.9356, 0.8025], ["H", "2i", 0.3378, 0.2242, 0.1392], ["H", "2i", 0.387, 0.0591, 0.1598], ["H", "2i", 0.3994, 0.5545, 0.6599], ["H", "2i", 0.3876, 0.206, 0.8001], ["H", "2i", 0.3954, 0.6455, 0.5296], ["F", "2i", 0.1876, 0.9175, 0.4171], ["F", "2i", 0.2373, 0.6041, 0.9792], ["F", "2i", 0.3989, 0.4194, 0.1849], ["F", "2i", 0.4429, 0.2242, 0.5089], ["F", "2i", 0.4569, 0.033, 0.7354]], "relaxed_in": "r²SCAN+rVV10", "before_relaxation": {"source": "a measured one from the Crystallography Open Database", "space_group": "P-1", "cell": {"a": 6.638, "b": 9.026, "c": 9.039, "alpha": 103.17, "beta": 98.21, "gamma": 96.42}, "sites": [["Zn", "1a", 0, 0, 0], ["Zn", "1g", 0, 0.5, 0.5], ["In", "1e", 0.5, 0.5, 0], ["In", "1f", 0.5, 0, 0.5], ["O", "2i", 0.0484, 0.4947, 0.2767], ["O", "2i", 0.0487, 0.8208, 0.1177], ["O", "2i", 0.0544, 0.2688, 0.4721], ["O", "2i", 0.1314, 0.8884, 0.8249], ["O", "2i", 0.2913, 0.114, 0.1077], ["O", "2i", 0.3102, 0.5764, 0.5714], ["O", "2i", 0.3275, 0.2987, 0.8371], ["H", "2i", 0.024, 0.792, 0.482], ["H", "2i", 0.04, 0.54, 0.798], ["H", "2i", 0.079, 0.851, 0.754], ["H", "2i", 0.103, 0.852, 0.216], ["H", "2i", 0.108, 0.755, 0.082], ["H", "2i", 0.152, 0.474, 0.253], ["H", "2i", 0.167, 0.253, 0.489], ["H", "2i", 0.225, 0.264, 0.846], ["H", "2i", 0.235, 0.923, 0.8], ["H", "2i", 0.322, 0.215, 0.137], ["H", "2i", 0.363, 0.079, 0.152], ["H", "2i", 0.378, 0.567, 0.647], ["H", "2i", 0.379, 0.221, 0.795], ["H", "2i", 0.389, 0.644, 0.539], ["F", "2i", 0.194, 0.9126, 0.4137], ["F", "2i", 0.2407, 0.6006, 0.9799], ["F", "2i", 0.4045, 0.4211, 0.1799], ["F", "2i", 0.4397, 0.2186, 0.5064], ["F", "2i", 0.4546, 0.0303, 0.7284]]}}, "measured": ["Measured at an unlisted temperature: a = 6.638 Å, b = 9.026 Å, c = 9.039 Å, α = 103.17°, β = 98.21° and γ = 96.42° (Bukvetskii et al., Koordinatsionnaya Khimiya 3, 926, 1977; COD 1541675). The relaxed volume is 3.7% smaller. In the measured cell, the relaxed fractional coordinates put every atom but H within 0.14 Å of its measured place, and every H within 0.36 Å. A measured place of H is often rough, above all where it was found with X-rays, which hardly see H and put it too near the atom that it is bonded to."], "notes_on_the_results": {"notes": ["DFT reaches this structure both by itself and after a learned potential has taken the relaxation's first steps. No distortion of lower symmetry was looked for, except any that an order of spins or orbitals brings, so the crystal may be unstable against one.", "The strongest bonds, judged by their lengths, form separate ZnO₆H₁₂, InO₂H₄F₄ and InF₆ groups, and the shortest contact between those is H–F at 1.60 Å. Between atoms other than H it is O–F at 2.59 Å.", "The formation energy is relative to hcp Zn, fcc In, O₂ molecules, H₂ molecules and F₂ molecules.", "The relaxed crystal is itself among the listed phases, one from the Materials Project, and the Materials Project or the COD lists a sample in its space group.", "No moments survive from a start with parallel spins.", "The band gap is direct, at Γ."]}, "run_times": {"relaxation_and_ground_state": ["The learned potential PET-MAD, first guess at the structure, which DFT may not use (56 atoms): 33 s on 4 vCPUs (AMD EPYC).", "r²SCAN+rVV10 single point, 2 runs (56 atoms, 24 k-points, spin-polarised): 9 to 10 s each on 16 vCPUs (AMD EPYC).", "r²SCAN+rVV10 relaxation, 4 runs (56 atoms): from 7 s (18 k-points, 4 steps) to 32 s (96 k-points, 2 steps) on 16 vCPUs, summing to 72 s.", "r²SCAN+rVV10 single point with band energies, 2 runs (56 atoms, 24 k-points): 6 s (bands at 7 k-points) and 21 s (bands at 68 k-points) on 16 vCPUs.", "Together these used 34 vCPU-minutes."]}}